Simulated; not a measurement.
{"formula": "ZnMnGa4S8", "space_group": "C2", "property": "phonon spectrum", "method": {"name": "harmonic phonons by finite displacements in r²SCAN", "program": "The DFT code for the forces and phonopy 4.13 for the interpolation, with our own scripts for the force constants and sums", "known_error": "In our tests of r²SCAN on magnetic insulators, mostly with a U, the highest optical frequency at Γ, without any longitudinal shift, was typically 1% from the measured one and at worst 35% (17 crystals), and the entropy, which lacks the spins' part, up to 22% too low (4)."}, "notes": ["The force constants are from frozen waves at 8 distinct wavevectors, on a superlattice that is at least 12 Å across.", "Its magnetic state has less symmetry than its space group, as has any distortion that comes with it, which can split modes, and where it makes two kinds of one named point, the softer is listed.", "The LO–TO splitting is from Born charges and ε∞ found by perturbation theory with PBEsol+U, on the crystal as relaxed in PBEsol+U, with a U of 3.9 eV on Mn, so the longitudinal modes and the highest frequency are less sure than the rest.", "The optical frequencies at Γ are without the shift of the longitudinal modes.", "The sums over the modes are given whether or not the crystal survives to each temperature, and leave out anharmonicity, thermal expansion and the spins' part.", "An instability between the calculated wavevectors could be missed, as could a weak one to a uniform strain.", "The Debye temperature is that of a Debye spectrum with the same mean frequency, and can lie far from the usual one, which rests on the sound waves.", "The dispersion's lines are in the reciprocal axes of the conventional cell, and run from Γ up to the wave that doubles the primitive cell. A point with * is interpolated, which is least sure for the lowest branches, and can make a real mode imaginary. At ζ = 0 the longitudinal modes have their shift for that direction. The moments make some equivalent directions unlike. Each line is only one of those, and its indices don't say which.", "Wavevectors q are in the reciprocal axes of the conventional cell. After ≡ comes the shortest equivalent one.", "The remaining notes are on the crystal's structure and ground state.", "r²SCAN can choose the wrong magnetic order, or give one to a crystal that really has none."], "caution": "The crystal's structure or ground state is in some doubt; see the notes after the results.", "structure": {"cell": {"a": 7.604, "b": 10.358, "c": 7.605, "beta": 90.03}, "sites": [["Zn", "2a", 0, 0, 0], ["Mn", "2b", 0, 0.4992, 0.5], ["Ga", "2a", 0, 0.4989, 0], ["Ga", "2b", 0, 1.0004, 0.5], ["Ga", "4c", 0.2493, 0.2497, 0.7534], ["S", "4c", 0.001, 0.8708, 0.7453], ["S", "4c", 0.0039, 0.3673, 0.2401], ["S", "4c", 0.241, 0.1322, 0.4994], ["S", "4c", 0.2445, 0.6283, 0.9959]], "relaxed_in": "r²SCAN", "starting_structure": "a guess, made by putting other elements into another crystal's structure, and relaxing or resizing it with learned potentials"}, "values": {"has_imaginary_modes": false, "highest_frequency_cm-1": 385, "optical_frequencies_at_gamma_cm-1": [62, 71, 83, 87, 93, 107, 108, 109, 113, 121, 138, 138, 143, 167, 176, 223, 242, 245, 252, 261, 267, 270, 276, 308, 310, 321, 322, 324, 333, 337, 346, 346, 354, 354, 356, 359, 362, 365, 371], "highest_longitudinal_frequency_at_gamma_cm-1": 385, "frequencies_at_zone_boundary_cm-1": {"q = (0, 0, 1/2)": [43, 46, 64, 69, 80, 84, 94, 96, 107, 108, 114, 117, 129, 129, 131, 137, 170, 171, 221, 225, 246, 248, 255, 268, 270, 276, 309, 317, 319, 322, 336, 337, 347, 347, 351, 356, 357, 359, 364, 364, 378, 380], "q = (1/2, 1/2, 0)": [52, 56, 59, 62, 88, 92, 98, 102, 107, 108, 117, 119, 125, 129, 134, 137, 166, 166, 223, 226, 243, 250, 253, 266, 269, 276, 308, 316, 324, 330, 332, 336, 346, 348, 351, 354, 358, 360, 362, 367, 376, 377], "q = (1/2, 1/2, 1/2)": [57, 60, 79, 82, 96, 97, 104, 105, 110, 110, 118, 119, 123, 124, 137, 139, 160, 161, 221, 226, 238, 239, 245, 263, 271, 275, 312, 314, 328, 330, 333, 335, 344, 347, 356, 359, 360, 362, 368, 370, 372, 373], "q = (1, 0, 0) ≡ (0, 1, 0)": [61, 71, 80, 80, 83, 87, 92, 93, 94, 97, 110, 119, 122, 127, 127, 141, 143, 176, 216, 242, 246, 251, 262, 268, 274, 274, 310, 316, 327, 329, 336, 337, 339, 345, 347, 349, 351, 362, 362, 369, 373, 381], "q = (1, 0, 1/2) ≡ (0, 1, 1/2)": [71, 72, 76, 77, 87, 89, 94, 100, 106, 106, 116, 116, 124, 128, 132, 136, 163, 163, 223, 228, 243, 247, 252, 264, 273, 274, 312, 316, 321, 335, 336, 336, 346, 349, 350, 352, 357, 357, 368, 371, 371, 373]}, "dispersion_cm-1": {"(ζ, 0, 0)": {"ζ = 0": [0, 0, 0, 62, 71, 83, 87, 93, 108, 109, 110, 113, 121, 138, 138, 143, 167, 176, 223, 242, 247, 252, 261, 270, 270, 276, 308, 310, 322, 322, 332, 337, 346, 346, 351, 355, 355, 359, 362, 365, 371, 377], "ζ = 1/2*": [47, 69, 74, 78, 84, 89, 94, 100, 104, 107, 114, 117, 125, 128, 130, 132, 163, 170, 223, 226, 242, 251, 252, 265, 271, 278, 309, 314, 324, 329, 333, 338, 347, 348, 351, 355, 358, 359, 363, 368, 372, 375], "ζ = 1": [61, 71, 80, 80, 83, 87, 92, 93, 94, 97, 110, 119, 122, 127, 127, 141, 143, 176, 216, 242, 246, 251, 262, 268, 274, 274, 310, 316, 327, 329, 336, 337, 339, 345, 347, 349, 351, 362, 362, 369, 373, 381]}, "(0, ζ, 0)": {"ζ = 0": [0, 0, 0, 62, 71, 83, 87, 93, 107, 108, 109, 113, 121, 138, 138, 143, 176, 177, 223, 242, 245, 252, 262, 267, 270, 286, 308, 310, 321, 322, 324, 333, 346, 346, 352, 354, 355, 356, 362, 364, 370, 385], "ζ = 1/2*": [44, 50, 73, 74, 77, 80, 82, 99, 103, 105, 106, 107, 119, 131, 132, 136, 164, 181, 221, 245, 250, 251, 253, 267, 273, 279, 310, 314, 324, 327, 330, 334, 342, 345, 348, 352, 354, 362, 363, 366, 371, 383], "ζ = 1": [61, 71, 80, 80, 83, 87, 92, 93, 94, 97, 110, 119, 122, 127, 127, 141, 143, 176, 216, 242, 246, 251, 262, 268, 274, 274, 310, 316, 327, 329, 336, 337, 339, 345, 347, 349, 351, 362, 362, 369, 373, 381]}, "(0, 0, ζ)": {"ζ = 0": [0, 0, 0, 62, 71, 83, 87, 93, 107, 109, 110, 113, 121, 138, 139, 143, 167, 176, 223, 242, 245, 254, 261, 267, 273, 276, 310, 310, 322, 322, 331, 337, 345, 346, 351, 355, 355, 359, 362, 365, 371, 377], "ζ = 1/4*": [24, 35, 50, 57, 82, 85, 91, 94, 105, 109, 109, 116, 123, 135, 136, 141, 168, 174, 221, 234, 248, 249, 259, 267, 270, 277, 308, 315, 320, 322, 335, 337, 341, 349, 352, 354, 357, 360, 360, 365, 374, 379], "ζ = 1/2": [43, 46, 64, 69, 80, 84, 94, 96, 107, 108, 114, 117, 129, 129, 131, 137, 170, 171, 221, 225, 246, 248, 255, 268, 270, 276, 309, 317, 319, 322, 336, 337, 347, 347, 351, 356, 357, 359, 364, 364, 378, 380]}}, "density_of_states": {"bin_width_cm-1": 20, "percent_of_modes": [0, 1, 2, 6, 8, 11, 10, 1, 4, 0, 1, 4, 7, 7, 0, 5, 9, 13, 11, 0]}, "mean_frequency_cm-1": 226, "mean_frequency_by_element_cm-1": {"Zn": 143, "Mn": 168, "Ga": 183, "S": 264}, "debye_temperature_of_the_mean_frequency_K": 433, "widest_gap_cm-1": 35, "branch_groups": [{"branches": 18, "range_cm-1": [0, 181], "kinetic_energy_percent": {"Ga": 43, "S": 34, "Zn": 12, "Mn": 11}}, {"branches": 8, "range_cm-1": [216, 286], "kinetic_energy_percent": {"S": 66, "Ga": 16, "Mn": 10}}, {"branches": 16, "range_cm-1": [308, 385], "kinetic_energy_percent": {"S": 79, "Ga": 18}}], "zero_point_energy_meV_per_atom": 41.9, "vibrational_free_energy_meV_per_atom": {"50 K": 42, "100 K": 39, "200 K": 23, "298 K": -1, "600 K": -118, "1000 K": -331}, "vibrational_entropy_J_per_K_mol_atoms": {"50 K": 2.8, "100 K": 8.8, "200 K": 19.9, "298 K": 28.3, "600 K": 44.7, "1000 K": 57.2}, "isochoric_heat_capacity_J_per_K_mol_atoms": {"50 K": 5.5, "100 K": 12.2, "200 K": 19.6, "298 K": 22.2, "600 K": 24.2, "1000 K": 24.7}, "isochoric_specific_heat_at_298_K_J_per_g_K": 0.474, "mean_on_site_force_constant_N_per_m": {"Zn": 102, "Mn": 119, "Ga": 185, "S": 152}, "rms_displacement_along_one_axis_at_298_K_Å": {"Zn": 0.108, "Mn": 0.111, "Ga": 0.098, "S": 0.1}, "rms_displacement_along_one_axis_at_0_K_Å": {"Zn": 0.048, "Mn": 0.05, "Ga": 0.044, "S": 0.052}, "rms_displacement_by_axis_at_298_K_Å": {"Zn": {"a": 0.106, "b": 0.112, "c": 0.105}, "Mn": {"a": 0.107, "b": 0.12, "c": 0.105}, "Ga": {"a": 0.1, "b": 0.095, "c": 0.098}, "S": {"a": 0.101, "b": 0.101, "c": 0.098}}}, "ground_state": {"method": "r²SCAN", "program": "dft", "energy_above_hull_meV_per_atom": 1, "magnetic_order": "antiferromagnetic"}, "notes_on_the_results": {"notes": ["The zone's boundary is listed only where a wave doubles the cell. The softest mode there has 45% of its kinetic energy on Ga, 34% on S and 18% on Zn, and moves the atoms mostly along a.", "The forces are those of its calculated antiferromagnetic order at 0 K.", "The remaining notes are on the crystal's structure and ground state.", "Without a U, the gap in r²SCAN of a compound with moments on an open d shell can be several times too narrow."]}, "run_times": {"this_property": ["r²SCAN single point, 379 runs (spin-polarised): from 10 s to 92 s (both of those: 28 atoms, 32 k-points) on 16 vCPUs, summing to 4.3 h.", "PBEsol+U single point, 2 runs (28 atoms, spin-polarised): 22 s (20 k-points) and 63 s (84 k-points) on 16 vCPUs (Intel Xeon).", "PBEsol+U relaxation (28 atoms, 20 k-points, spin-polarised, 5 steps): 39 s on 16 vCPUs (Intel Xeon).", "PBEsol+U single point with band energies, 2 runs (28 atoms, 84 k-points, spin-polarised): 62 s (bands at 7 k-points) and 1.8 min (bands at 84 k-points) on 16 vCPUs (Intel Xeon).", "PBEsol+U DFPT permittivity and Born charges with their ground state (28 atoms, 36 k-points, further k-points of its own for the field's response, spin-polarised): 4.2 min on 16 vCPUs (Intel Xeon).", "phonopy, phonon spectrum and thermal properties from given force constants (14 atoms): 13 s on 4 vCPUs (Intel Xeon).", "phonopy, phonon density of states from given force constants (14 atoms): 5 s on 4 vCPUs (Intel Xeon).", "phonopy, phonon dispersion from given force constants (14 atoms): 2 s on 4 vCPUs (Intel Xeon).", "Together these used 72 vCPU-hours."]}}